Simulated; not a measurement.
{"formula": "LiBaLaTeO6", "space_group": "F-43m", "property": "effective masses", "method": {"name": "r²SCAN without spin–orbit coupling or phonons, as the bare bands' conductivity masses, averaged over each edge's carriers at 300 K", "program": "The DFT code and BoltzTraP2 26.3.1"}, "notes": ["The distance to the next band is the least at one k-point, among the states within 0.1 eV of the edge.", "A density-of-states mass gives the effective density of states at 300 K, and can lie under the conductivity mass where a band isn't parabolic.", "The remaining notes are on the crystal's structure and ground state.", "The gap in r²SCAN is typically 20 to 30% too narrow, by our tests."], "caution": "Some of these results are doubtful; see the notes after them.", "values": {"electron_mass_mₑ": 32, "electron_density_of_states_mass_mₑ": 11, "effective_density_of_conduction_states_at_300_K_per_cm3": 9.2e+20, "conduction_bottom_at": "Γ", "distance_to_the_next_conduction_band_eV": 0.01, "hole_mass_mₑ": 2.1, "hole_density_of_states_mass_mₑ": 7.2, "effective_density_of_valence_states_at_300_K_per_cm3": 4.9e+20, "valence_top_at": "Γ", "distance_to_the_next_valence_band_eV": 0.0}, "structure": {"cell": {"a": 8}, "sites": [["Li", "4a", 0, 0, 0], ["Ba", "4c", 0.25, 0.25, 0.25], ["La", "4d", 0.75, 0.75, 0.75], ["Te", "4b", 0.5, 0.5, 0.5], ["O", "24f", 0.2602, 0, 0]], "relaxed_in": "r²SCAN", "starting_structure": "a calculated one from the Materials Project"}, "ground_state": {"method": "r²SCAN", "program": "dft", "energy_above_hull_meV_per_atom": 23, "magnetic_order": "none"}, "notes_on_the_results": {"notes": ["Three bands meet at the valence top, to within 5 meV."], "on_the_method": {"known_error": "We have no test on bands as narrow as its electrons', whose masses depend strongly on the functional, and whose real carriers often hop as small polarons, while in our tests the holes' masses of nine semiconductors were 13% off HSE06's."}}, "run_times": {"this_property": ["r²SCAN single point with band energies, 2 runs (10 atoms, 4×4×4 k-mesh): 7 s (bands at 22 k-points) and 22 s (bands at 125 k-points) on 4 vCPUs (Intel Xeon).", "r²SCAN single point with band energies, 3 runs (10 atoms, 4×4×4 k-mesh): from 15 s to 46 s (both of those: bands at 320 k-points) on 16 vCPUs (Intel Xeon), summing to 77 s.", "BoltzTraP2, band interpolation and Boltzmann transport (10 atoms, 13 bands, 374 irreducible k-points): 10 s on 4 vCPUs (AMD EPYC).", "Together these used 23 vCPU-minutes."]}}